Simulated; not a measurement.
{"formula": "CaPdSi", "space_group": "P2_1/c", "property": "dilute substitutional solute", "of": {"solute": "Zn"}, "method": {"name": "r²SCAN supercell, relaxed in a fixed cell and corrected for its strain", "program": "dft", "known_error": "In pure non-magnetic metals, plain r²SCAN missed 22 measured heats of solution by 0.13 eV on average and up to 0.5, 32 changes of volume by 0.6 Å³ and up to 3.8, with transition metals' the worst, and 18 bindings with a vacancy by 0.07 eV and up to 0.2, and all three heats at saturation were 0.3 to 0.7 eV too high; no compound was checked."}, "notes": ["One atom of Zn took the place of one of Si or Pd or Ca in a supercell of 48 atoms that repeats every 9.7 Å, and the atoms were relaxed in the fixed cell. Each of three unlike sites was calculated."], "caution": "The crystal's structure or ground state is in some doubt; see the notes after the results.", "structure": {"cell": {"a": 5.883, "b": 5.752, "c": 7.767, "beta": 116.54}, "sites": [["Ca", "4e", 0.2038, 0.1284, 0.3845], ["Pd", "4e", 0.3862, 0.6121, 0.3119], ["Si", "4e", 0.2184, 0.6191, 0.5464]], "relaxed_in": "r²SCAN", "starting_structure": "a calculated one from the Materials Project"}, "values": {"replaces": "Si", "heat_of_solution_from_its_element_eV": -0.08, "chemical_potential_of_the_replaced_atom_for_that_heat_from_its_element_eV": -0.62, "heat_of_solution_at_saturation_eV": 0.22, "change_of_volume_Å3_per_solute_atom": 2.3}, "ground_state": {"method": "r²SCAN", "program": "dft", "energy_above_hull_meV_per_atom": 7, "magnetic_order": "none"}, "notes_on_the_results": {"notes": ["Its heat of solution on Si is −0.08 eV, counted from hcp Zn (space group P6_3/mmc), so dissolving it gives off heat. That is for the growth of the host that favours the solute most, with a chemical potential, counted from the element at 0 K, of −0.62 eV for Si, in equilibrium with solid Ca₂PdSi₃ (structure by analogy), solid Ca₅Pd₆Si₆ (structure by analogy) and solid Ca₄Pd₄Si₃ from the Materials Project. The heat would be 0.24 eV on Pd and 1.25 eV on Ca, in the growth that favours each. At saturation the heat on Si is 0.22 eV, with chemical potentials, counted from the elements at 0 K, of −0.30 eV for Zn and −0.62 eV for Si, in equilibrium with solid Ca₂PdSi₃ (structure by analogy), solid Ca₅Pd₆Si₆ (structure by analogy), solid Ca₄Pd₄Si₃ from the Materials Project and solid CaZnSi from the Materials Project. That heat depends on how stable solid Ca₂PdSi₃ and solid Ca₅Pd₆Si₆ really are, for which only a predicted structure was used. The higher the heat at saturation, the less dissolves.", "With the Zn on Si, relaxing moves the nearest atoms: 3 Pd by 0.11 Å outwards on average; 1 Si by 0.06 Å outwards. The Zn ends 0.03 Å off the site, and as nearest neighbours has 3 Pd at 2.52 to 2.59 Å, 1 Si at 2.76 Å and 1 Ca at 3.01 Å. By the cell's stress and the host's bulk modulus, each atom of Zn would swell the crystal by 2.3 Å³, or 12% of a mean atom's volume. This state has no moments, and no run started with one on the solute.", "On Pd the Zn would change the volume by +1.3 Å³, and has 3 Si at 2.41 to 2.51 Å. On Ca it would change the volume by −8.8 Å³, ends 0.81 Å off the site, and has 3 Si at 2.61 to 2.86 Å and 3 Pd at 2.69 to 2.78 Å.", "No site between the atoms was calculated. Each cell was relaxed again after the Zn had been pushed 0.3 Å off its place, so that no symmetry could hold it. That gained no more than 0.02 eV. A lower form may still have been missed. Zero-point motion and the entropy of vibrations are left out.", "The remaining notes are on the crystal's structure and ground state.", "Learned potentials relaxed some other structures of this formula and put them higher, and DFT didn't calculate them, so one may still be lower."]}, "run_times": {"this_property": ["Choice of a supercell: 4 s on 16 vCPUs (AMD EPYC).", "r²SCAN single point, 9 runs: from 15 s (12 atoms, 576 k-points) to 2.6 min (48 atoms, 144 k-points) on 16 vCPUs, summing to 12 min.", "r²SCAN relaxation in a fixed cell, 9 runs (48 atoms, 18 k-points): from 35 s (4 steps) to 86 s (5 steps) on 16 vCPUs, summing to 7.3 min.", "Together these used 5.2 vCPU-hours.", "Its runs, timed or not, include those on the perfect crystal, but not any shared ones behind its elements' energies and its competing phases."]}}